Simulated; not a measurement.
{"material": "amorphous Zn₀.₉Hf₀.₁O₀.₈N₀.₂ on Ge", "family": "amorphous insulators on silicon, germanium and other cubic channels", "design": {"channel": "Ge", "host": "Zn", "guest": "Hf", "share": 0.1, "nitrogen": 0.2}, "what": "one cell of amorphous Zn₀.₉Hf₀.₁O₀.₈N₀.₂", "formula": "Hf7Zn63N14O56", "method": "Quenched from the melt with the learned potential PET-MAD, which also gave the vibrations, and relaxed with its cell in r²SCAN (our DFT code). The gap with vibrations is from one snapshot, so its difference from the gap at rest is noisy. A gap is at Γ. It passes over one filled level for every 20 anions, and up to as many empty ones that are spread over fewer than ten atoms. The optical permittivity is from r²SCAN in VASP.", "check_against_measurements": {"summary": "This method failed its check, against internal photoemission from one group on 12 channels and photoemission from seven groups on silicon. Between channels, a change in the insulator's conduction edge over the channel's valence edge was 0.68 eV off (root mean square), where 0.5 was allowed and predicting no change gives 0.70. A change of insulator was 0.69 eV off for electrons, against 0.64, and 0.87 for holes, against 0.92. Without silica, both were about twice as far off as predicting no change. Against internal photoemission, the conduction edges of insulators other than silica lay 0.5 eV too low on silicon, on average, and 0.5 eV too high on germanium. Barriers for holes were 0.7 eV too high on average, and Al₂O₃'s and HfO₂'s on silicon 0.9 to 2.3 eV too high. Nine of the alloy channels weren't compared, SiGe among them. The channel's gap, which the barrier for electrons subtracts, is unchecked, as are the density, the permittivity and the bonds.", "properties": {}}, "caveats": ["By our own rule, a cell is partly crystallised if its cations' strongest Bragg peak is over half a perfect crystal's. Glassy ones have 0.15 to 0.4 of it, and some lie between.", "The hybrid's gaps of these glasses can miss those of real films by about 2 eV either way. Silica's is 9.9 eV against a measured 8.9 (Afanas'ev and Stesmans, 2000)."], "quench_ps": 15.3, "partly_crystallised": false, "density_g_cm3": 5.818, "optical_permittivity_zz": 4.575, "gap_ev": {"r2scan": 1.26, "hse06": 2.237, "dielectric_dependent_pbe0": 2.694, "dielectric_dependent_pbe0_with_vibrations": 2.456}, "cations": {"Hf": {"anions_around": 5.429, "median_bond_angstrom": 2.084}, "Zn": {"anions_around": 3.778, "median_bond_angstrom": 1.994}}, "largest_force_left_ev_angstrom": 0.032, "structure_from_learned_potential": {"lattice_angstrom": [[12.382, 0.0, 0.0], [0.0, 12.382, 0.0], [0.0, 0.0, 12.382]], "sites_fractional": [["Zn", 0.8044, 0.7776, 0.7832], ["O", 0.916, 0.6527, 0.3195], ["O", 0.041, 0.2231, 0.4454], ["Zn", 0.3484, 0.9783, 0.0725], ["O", 0.1201, 0.8519, 0.7028], ["Zn", 0.5576, 0.4594, 0.8906], ["Hf", 0.7993, 0.431, 0.5177], ["O", 0.9433, 0.898, 0.9769], ["O", 0.6898, 0.5424, 0.8795], ["Zn", 0.1853, 0.7518, 0.4709], ["O", 0.2283, 0.0807, 0.0575], ["O", 0.3002, 0.6802, 0.0376], ["O", 0.7366, 0.3714, 0.0761], ["Zn", 0.8583, 0.9832, 0.6204], ["O", 0.2823, 0.0138, 0.6692], ["O", 0.4718, 0.7022, 0.2233], ["Zn", 0.9788, 0.7994, 0.2968], ["Zn", 0.7619, 0.5441, 0.028], ["Zn", 0.3115, 0.0591, 0.3267], ["Zn", 0.5316, 0.1578, 0.8273], ["O", 0.0797, 0.7386, 0.9093], ["O", 0.4137, 0.033, 0.4368], ["Hf", 0.8085, 0.8226, 0.0462], ["Zn", 0.4463, 0.3582, 0.0139], ["O", 0.5603, 0.2884, 0.9238], ["O", 0.1807, 0.6229, 0.38], ["O", 0.0666, 0.8533, 0.4231], ["O", 0.6263, 0.429, 0.5418], ["Zn", 0.9681, 0.1774, 0.571], ["Hf", 0.7135, 0.1634, 0.5637], ["N", 0.3352, 0.5062, 0.5922], ["Zn", 0.9524, 0.0601, 0.9474], ["Zn", 0.971, 0.618, 0.9269], ["Zn", 0.5797, 0.4205, 0.3902], ["Zn", 0.9429, 0.634, 0.6486], ["Zn", 0.5906, 0.9693, 0.4488], ["N", 0.6774, 0.7167, 0.4016], ["O", 0.2107, 0.3905, 0.3815], ["N", 0.4812, 0.8991, 0.0497], ["Zn", 0.5982, 0.9886, 0.1272], ["Zn", 0.4962, 0.5349, 0.5652], ["N", 0.6224, 0.0266, 0.833], ["Hf", 0.5729, 0.6695, 0.1025], ["O", 0.907, 0.8596, 0.7006], ["O", 0.1131, 0.2902, 0.1584], ["Zn", 0.4682, 0.8597, 0.2254], ["Zn", 0.0187, 0.8595, 0.8249], ["Zn", 0.3606, 0.9403, 0.5506], ["O", 0.5074, 0.6395, 0.6861], ["N", 0.3718, 0.1368, 0.8456], ["Zn", 0.7115, 0.8268, 0.2925], ["O", 0.6027, 0.2029, 0.6723], ["O", 0.6768, 0.7675, 0.6919], ["Zn", 0.1818, 0.8936, 0.2376], ["Zn", 0.7556, 0.6079, 0.3145], ["Zn", 0.1909, 0.6282, 0.9321], ["Zn", 0.2808, 0.2735, 0.4548], ["N", 0.8497, 0.1817, 0.9278], ["O", 0.8562, 0.8725, 0.2193], ["O", 0.6717, 0.7933, 0.1332], ["Zn", 0.6631, 0.2038, 0.2853], ["N", 0.3467, 0.285, 0.0964], ["Zn", 0.2866, 0.5285, 0.4492], ["Zn", 0.61, 0.6694, 0.8098], ["Zn", 0.3554, 0.5895, 0.7149], ["Zn", 0.1799, 0.6445, 0.221], ["Zn", 0.4712, 0.1662, 0.4987], ["Zn", 0.6143, 0.3579, 0.6874], ["O", 0.5168, 0.9203, 0.5863], ["O", 0.7995, 0.5789, 0.5966], ["N", 0.6871, 0.5729, 0.1717], ["Zn", 0.173, 0.0171, 0.9292], ["Zn", 0.9213, 0.6041, 0.1715], ["Zn", 0.3597, 0.5488, 0.0903], ["Zn", 0.8409, 0.2436, 0.0688], ["Zn", 0.0667, 0.3728, 0.4328], ["O", 0.0612, 0.0319, 0.8336], ["Zn", 0.5042, 0.7893, 0.6588], ["Zn", 0.8312, 0.251, 0.7911], ["N", 0.0999, 0.7745, 0.1909], ["O", 0.8179, 0.2682, 0.486], ["O", 0.5611, 0.3339, 0.2648], ["Hf", 0.2467, 0.3444, 0.2165], ["N", 0.4993, 0.501, 0.0449], ["O", 0.2976, 0.6825, 0.8196], ["N", 0.3615, 0.2412, 0.576], ["O", 0.891, 0.6326, 0.7913], ["O", 0.9477, 0.452, 0.1806], ["O", 0.3047, 0.7924, 0.5585], ["Zn", 0.3829, 0.3734, 0.6492], ["N", 0.7191, 0.0014, 0.5535], ["O", 0.7239, 0.8175, 0.9109], ["Zn", 0.6359, 0.25, 0.0495], ["O", 0.9852, 0.0787, 0.1088], ["Zn", 0.055, 0.7974, 0.0482], ["Zn", 0.8161, 0.3836, 0.2291], ["O", 0.7531, 0.4512, 0.3626], ["Zn", 0.3243, 0.1869, 0.9801], ["Zn", 0.1283, 0.0095, 0.6867], ["O", 0.7815, 0.3727, 0.7015], ["O", 0.8543, 0.1522, 0.6697], ["Zn", 0.3298, 0.1635, 0.7008], ["O", 0.0878, 0.5145, 0.9619], ["O", 0.0187, 0.0246, 0.5731], ["O", 0.6113, 0.1712, 0.4312], ["O", 0.5777, 0.1473, 0.1516], ["Hf", 0.8633, 0.0405, 0.1997], ["Zn", 0.0207, 0.8376, 0.5801], ["O", 0.9105, 0.0483, 0.3531], ["Zn", 0.7366, 0.0755, 0.9161], ["O", 0.2378, 0.5031, 0.1763], ["N", 0.8726, 0.6662, 0.0405], ["O", 0.1547, 0.0418, 0.2956], ["O", 0.3317, 0.9341, 0.228], ["Zn", 0.0618, 0.427, 0.0816], ["O", 0.4673, 0.5337, 0.4047], ["O", 0.0484, 0.679, 0.557], ["O", 0.5298, 0.7006, 0.943], ["Hf", 0.3854, 0.7817, 0.9402], ["Zn", 0.7871, 0.5184, 0.7596], ["Zn", 0.452, 0.2284, 0.2047], ["O", 0.4482, 0.8514, 0.8], ["Zn", 0.6352, 0.971, 0.6878], ["O", 0.595, 0.9369, 0.2923], ["O", 0.7511, 0.0025, 0.0761], ["Zn", 0.0189, 0.5991, 0.4244], ["O", 0.2745, 0.9028, 0.9307], ["Zn", 0.2496, 0.7783, 0.7039], ["Zn", 0.5807, 0.9021, 0.9168], ["Zn", 0.7067, 0.7086, 0.5517], ["Zn", 0.1213, 0.129, 0.166], ["Zn", 0.6, 0.4442, 0.1605], ["Zn", 0.3661, 0.9833, 0.8088], ["O", 0.9591, 0.4626, 0.4841], ["N", 0.8142, 0.213, 0.227], ["O", 0.4915, 0.4223, 0.755], ["Zn", 0.0514, 0.0152, 0.4141], ["Zn", 0.905, 0.2087, 0.3595], ["O", 0.3261, 0.221, 0.3081], ["Zn", 0.5406, 0.6592, 0.3588]]}, "structure_after_r2scan": {"lattice_angstrom": [[12.16, -0.034, -0.021], [-0.034, 12.842, 0.026], [-0.021, 0.026, 11.807]], "sites_fractional": [["Zn", 0.8289, 0.7719, 0.7711], ["O", 0.9145, 0.6542, 0.3287], ["O", 0.0471, 0.2526, 0.448], ["Zn", 0.3405, 0.9793, 0.0902], ["O", 0.1269, 0.8602, 0.6975], ["Zn", 0.5143, 0.543, 0.856], ["Hf", 0.793, 0.4249, 0.5272], ["O", 0.949, 0.8979, 0.9758], ["O", 0.6796, 0.5605, 0.8772], ["Zn", 0.1943, 0.7414, 0.4757], ["O", 0.2448, 0.0943, 0.0655], ["O", 0.2933, 0.6755, 0.0567], ["O", 0.7628, 0.3753, 0.0672], ["Zn", 0.8623, 0.9989, 0.6104], ["O", 0.2952, 0.0111, 0.6635], ["O", 0.4667, 0.7016, 0.2298], ["Zn", 0.9801, 0.794, 0.296], ["Zn", 0.7594, 0.5412, 0.0266], ["Zn", 0.3184, 0.0652, 0.328], ["Zn", 0.5392, 0.1453, 0.8286], ["O", 0.0783, 0.7368, 0.9038], ["O", 0.4287, 0.0421, 0.4429], ["Hf", 0.8243, 0.8102, 0.0523], ["Zn", 0.4631, 0.3676, 0.9522], ["O", 0.5855, 0.2742, 0.9016], ["O", 0.1905, 0.6231, 0.3708], ["O", 0.0725, 0.8524, 0.4286], ["O", 0.6172, 0.4192, 0.5565], ["Zn", 0.9656, 0.194, 0.5741], ["Hf", 0.7014, 0.1676, 0.5649], ["N", 0.3293, 0.5041, 0.5917], ["Zn", 0.9625, 0.0568, 0.9417], ["Zn", 0.9686, 0.6242, 0.9257], ["Zn", 0.5773, 0.4069, 0.3931], ["Zn", 0.9454, 0.5983, 0.6279], ["Zn", 0.5842, 0.9739, 0.4491], ["N", 0.6733, 0.7104, 0.3978], ["O", 0.205, 0.3907, 0.3739], ["N", 0.4719, 0.9005, 0.0561], ["Zn", 0.5899, 0.9984, 0.1322], ["Zn", 0.4939, 0.5216, 0.5764], ["N", 0.6059, 0.0011, 0.8312], ["Hf", 0.5667, 0.6653, 0.1043], ["O", 0.911, 0.8747, 0.6912], ["O", 0.1197, 0.2849, 0.1578], ["Zn", 0.4661, 0.8528, 0.2293], ["Zn", 0.0288, 0.8693, 0.8272], ["Zn", 0.3673, 0.9361, 0.5435], ["O", 0.5098, 0.6275, 0.704], ["N", 0.3642, 0.1202, 0.851], ["Zn", 0.706, 0.8222, 0.2923], ["O", 0.5908, 0.2026, 0.6795], ["O", 0.6869, 0.7784, 0.688], ["Zn", 0.1783, 0.8944, 0.2595], ["Zn", 0.7526, 0.601, 0.3167], ["Zn", 0.1819, 0.6234, 0.9368], ["Zn", 0.2071, 0.2683, 0.4762], ["N", 0.8453, 0.1655, 0.9262], ["O", 0.8566, 0.8733, 0.2244], ["O", 0.6746, 0.7825, 0.1269], ["Zn", 0.6651, 0.2114, 0.2821], ["N", 0.3658, 0.3152, 0.0748], ["Zn", 0.2901, 0.5161, 0.4345], ["Zn", 0.6346, 0.7019, 0.8203], ["Zn", 0.3193, 0.5915, 0.7093], ["Zn", 0.2014, 0.6596, 0.2062], ["Zn", 0.4443, 0.1918, 0.4737], ["Zn", 0.6035, 0.3483, 0.7277], ["O", 0.5181, 0.8912, 0.5825], ["O", 0.7845, 0.5732, 0.5955], ["N", 0.678, 0.5659, 0.1719], ["Zn", 0.2231, 0.0344, 0.9072], ["Zn", 0.933, 0.5943, 0.1809], ["Zn", 0.3501, 0.5295, 0.078], ["Zn", 0.8561, 0.2348, 0.0668], ["Zn", 0.0392, 0.3964, 0.3766], ["O", 0.0824, 0.0329, 0.8382], ["Zn", 0.4756, 0.7639, 0.6478], ["Zn", 0.8234, 0.2514, 0.7976], ["N", 0.1044, 0.7799, 0.1915], ["O", 0.8197, 0.2692, 0.4891], ["O", 0.5671, 0.3385, 0.2493], ["Hf", 0.2581, 0.3376, 0.2141], ["N", 0.4927, 0.5144, 0.0224], ["O", 0.2926, 0.6741, 0.8302], ["N", 0.3296, 0.2462, 0.5718], ["O", 0.8959, 0.6288, 0.7792], ["O", 0.9704, 0.448, 0.2281], ["O", 0.3185, 0.7853, 0.5616], ["Zn", 0.3605, 0.3711, 0.6527], ["N", 0.7117, 0.0126, 0.5493], ["O", 0.739, 0.8086, 0.907], ["Zn", 0.6558, 0.2582, 0.0409], ["O", 0.9866, 0.0744, 0.1127], ["Zn", 0.0957, 0.8233, 0.0375], ["Zn", 0.8153, 0.3819, 0.2283], ["O", 0.7501, 0.4472, 0.3651], ["Zn", 0.337, 0.1992, 0.9835], ["Zn", 0.1362, 0.0119, 0.6795], ["O", 0.7766, 0.374, 0.7148], ["O", 0.8465, 0.1554, 0.6713], ["Zn", 0.327, 0.1585, 0.6983], ["O", 0.0787, 0.514, 0.9664], ["O", 0.0221, 0.0505, 0.5748], ["O", 0.5995, 0.2019, 0.4301], ["O", 0.5843, 0.1524, 0.1408], ["Hf", 0.8594, 0.0367, 0.2013], ["Zn", 0.0184, 0.8206, 0.584], ["O", 0.9087, 0.0521, 0.3616], ["Zn", 0.7305, 0.0594, 0.9156], ["O", 0.2288, 0.4918, 0.169], ["N", 0.8721, 0.6556, 0.0501], ["O", 0.1579, 0.0458, 0.3058], ["O", 0.332, 0.9293, 0.2515], ["Zn", 0.0768, 0.4359, 0.1008], ["O", 0.4639, 0.5192, 0.4011], ["O", 0.0595, 0.674, 0.5612], ["O", 0.5247, 0.721, 0.9417], ["Hf", 0.3674, 0.7877, 0.9545], ["Zn", 0.777, 0.5226, 0.7605], ["Zn", 0.4591, 0.2359, 0.1836], ["O", 0.403, 0.841, 0.7935], ["Zn", 0.6435, 0.9393, 0.6815], ["O", 0.5962, 0.9345, 0.2896], ["O", 0.7455, 0.9942, 0.0759], ["Zn", 0.0322, 0.5981, 0.4192], ["O", 0.242, 0.8899, 0.9745], ["Zn", 0.2606, 0.7986, 0.7208], ["Zn", 0.5924, 0.8857, 0.9416], ["Zn", 0.7037, 0.7061, 0.5515], ["Zn", 0.1249, 0.1285, 0.1676], ["Zn", 0.585, 0.4473, 0.1422], ["Zn", 0.4216, 0.9864, 0.7933], ["O", 0.9573, 0.4708, 0.4984], ["N", 0.8175, 0.2116, 0.2254], ["O", 0.4636, 0.4089, 0.7819], ["Zn", 0.0508, 0.0081, 0.4207], ["Zn", 0.9103, 0.2065, 0.3603], ["O", 0.3425, 0.2189, 0.303], ["Zn", 0.5355, 0.6455, 0.3662]]}, "run_times": ["r²SCAN and HSE06 on the channel's crystal in our DFT code (8 atoms): 44 s on 16 vCPUs (Intel Xeon).", "melt, quench and vibrations of the glass with PET-MAD, 6 runs (140 atoms): 2,527 to 3,465 s each on 4 vCPUs (AMD EPYC).", "r²SCAN relaxation of the glass in our DFT code, 6 runs (140 atoms): 494 to 1,724 s each on 16 vCPUs (AMD EPYC, Intel Xeon).", "levels of the glass in our DFT code, once with HSE06 and twice with dielectric-dependent PBE0, 6 runs (140 atoms): 813 to 2,065 s each on 16 vCPUs (AMD EPYC, Intel Xeon).", "melt and quench of the insulator on the channel with PET-MAD, 10 runs (273 atoms): 650 to 1,771 s each on 16 vCPUs (AMD EPYC, Intel Xeon).", "r²SCAN relaxation of the stack in our DFT code, 10 runs (273 atoms): 376 to 1,138 s each on 16 vCPUs (Intel Xeon)."]}